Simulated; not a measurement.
{"formula": "C12H12N2O2S", "space_group": "P-1", "property": "orbital make-up of the electronic states", "method": {"name": "r²SCAN+rVV10, with Löwdin's projections of the states", "program": "our DFT code", "known_error": "In our tests on 61 crystals, our DFT code and VASP agreed within 0.05 eV on a centre and 1 point on a share nine times in ten, but another choice of orbitals often changes a share by 10 to 60% of itself, and typically moves a centre by 0.1 eV, or by 0.3 for an early metal's d and 0.7 for a metal's p."}, "notes": ["Our DFT code projects the states on free atoms' orbitals, made orthogonal by Löwdin's method, and our own script averages over energy, so counts and shares are approximate.", "A shell's centre is the mean energy of the middle 80% of its filled states, over all its element's atoms, and its marks are the means around their 10% and 90% points. Its count includes its share of the bonds, so a formally empty shell has one too.", "Energies are from the valence-band top, and states are counted down to −12 eV. A shell may have gaps between its marks, so its centre is a mean and needn't be a level. Weight in a distant band can pull a mark far out, and the centre too.", "The shares of the highest filled and the lowest empty state are means over any states that are degenerate with them. Those within 0.3 eV can differ, since a flatter band nearby can outweigh that state.", "The rest of the states lies in shells that aren't named, such as most elements' outer s, or in no orbital, as between the atoms.", "The remaining notes are on the crystal's structure and ground state.", "In a crystal of molecules, the gap in r²SCAN+rVV10 was typically 35 to 45% narrower than by G₀W₀ in our tests."], "caution": "Some of these results are doubtful; see the notes after them.", "values": {"filled_shells": {"C 2p": {"electrons_per_atom": 2.6, "centre_eV": -5.25, "lower_mark_eV": -9.3, "upper_mark_eV": -2.0}, "H 1s": {"electrons_per_atom": 0.7, "centre_eV": -5.53, "lower_mark_eV": -10.3, "upper_mark_eV": -3.1}, "O 2p": {"electrons_per_atom": 4.7, "centre_eV": -4.01, "lower_mark_eV": -8.9, "upper_mark_eV": -1.1}, "N 2p": {"electrons_per_atom": 3.2, "centre_eV": -4.73, "lower_mark_eV": -9.6, "upper_mark_eV": -1.2}, "S 3p": {"electrons_per_atom": 4.3, "centre_eV": -1.37, "lower_mark_eV": -4.8, "upper_mark_eV": -0.1}}, "shares_within_0.3_eV_of_the_valence_band_top_percent": {"S 3p": 68, "C 2p": 15, "O 2p": 9, "N 2p": 5, "H 1s": 1, "the rest": 2}, "shares_within_0.3_eV_of_the_conduction_band_bottom_percent": {"C 2p": 66, "N 2p": 16, "S 3p": 11, "H 1s": 2, "O 2p": 1, "the rest": 4}, "shares_of_the_highest_filled_state_percent": {"S 3p": 64, "C 2p": 23, "N 2p": 6, "O 2p": 5, "H 1s": 1, "the rest": 1}, "shares_of_the_lowest_empty_state_percent": {"C 2p": 66, "N 2p": 16, "S 3p": 12, "H 1s": 2, "O 2p": 1, "the rest": 4}}, "structure": {"cell": {"a": 7.189, "b": 8.528, "c": 9.811, "alpha": 103.95, "beta": 91.05, "gamma": 110.19}, "sites": [["C", "2i", 0.0348, 0.1892, 0.3255], ["C", "2i", 0.1575, 0.34, 0.4432], ["C", "2i", 0.1998, 0.296, 0.5643], ["C", "2i", 0.1872, 0.3687, 0.9109], ["C", "2i", 0.2256, 0.5168, 0.4409], ["C", "2i", 0.2934, 0.0241, 0.0551], ["C", "2i", 0.3371, 0.3504, 0.8072], ["C", "2i", 0.3395, 0.6393, 0.5697], ["C", "2i", 0.3825, 0.585, 0.6876], ["C", "2i", 0.4292, 0.1398, 0.184], ["C", "2i", 0.4691, 0.071, 0.2933], ["C", "2i", 0.4159, 0.8189, 0.5852], ["H", "2i", 0.0388, 0.3504, 0.2178], ["H", "2i", 0.0364, 0.284, 0.8641], ["H", "2i", 0.142, 0.1617, 0.5673], ["H", "2i", 0.1397, 0.0118, 0.0731], ["H", "2i", 0.2229, 0.3317, 1.0042], ["H", "2i", 0.1931, 0.5022, 0.9443], ["H", "2i", 0.3201, 0.2149, 0.7672], ["H", "2i", 0.2984, 0.8941, 0.0309], ["H", "2i", 0.3273, 0.0761, 0.9637], ["H", "2i", 0.4062, 0.9323, 0.2804], ["H", "2i", 0.4893, 0.4258, 0.855], ["H", "2i", 0.3802, 0.8659, 0.4987], ["O", "2i", 0.0196, 0.7797, 0.7917], ["O", "2i", 0.0153, 0.9595, 0.6648], ["N", "2i", 0.3075, 0.4101, 0.6816], ["N", "2i", 0.5057, 0.3086, 0.1934], ["S", "2i", 0.1815, 0.5879, 0.3008]], "relaxed_in": "r²SCAN+rVV10", "starting_structure": "a measured one from the Crystallography Open Database"}, "ground_state": {"method": "r²SCAN+rVV10", "program": "our DFT code", "energy_above_hull_meV_per_atom": 172, "magnetic_order": "none"}, "notes_on_the_results": {"notes": ["What a shell has below the lowest energy that is counted, as in the 2s bands of N, O and F, is left out, so its count can be short. That limit may run through a band here, so the marks and centres of H 1s may depend on it.", "The remaining notes are on the crystal's structure and ground state.", "The crystal's relaxation moved far from the starting structure.", "Its volume ends 8% smaller than in the measured structure from which it began. The calculation leaves out thermal and zero-point expansion."]}, "run_times": {"this_property": ["Our DFT code, r²SCAN+rVV10 single point with density of states (58 atoms, 48 k-points, 378-point k-mesh for the density of states): 2.1 min on 16 vCPUs (AMD EPYC)."]}}